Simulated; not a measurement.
{"material": "amorphous Si₄₅H₄₀N₁₅ at 2.065 g/cm³", "nominal_atomic_percent": {"H": 40.0, "N": 15.0, "Si": 45.0}, "how_its_cells_were_made": "Learned potentials (NEPs) cooled 6 melts of about 140 atoms (starting temperature 2700 to 3100 K) at 5.9 to 27 K/ps, at the stated density. Of several coolings of each, the amorphous one of lowest energy was annealed by the learned potential PET-MAD. The amorphous ones were 3 from NEP89 and 3 from the NEP fitted to PBEsol. VASP, in r²SCAN+rVV10 without spin, then relaxed each glass's atoms at 0 K. Springs hindered gas molecules from forming while it was hot. The density is an input. So fast a quench leaves far more dangling bonds than a real film has, and the composition may really crystallise or unmix.", "cell": "Number 1 of 6. One cell's values scatter about the glass's.", "atoms_in_the_cell": {"H": 55, "N": 21, "Si": 62}, "structure": {"method": "A learned potential's quench, last relaxed in r²SCAN+rVV10 by our DFT code.", "cubic_cell_side_angstrom": 11.891, "positions_angstrom": {"H": [[2.7, 10.98, 6.98], [7.53, 5.89, 0.77], [11.74, 5.06, 0.16], [7.02, 10.65, 1.17], [4.47, 5.35, 2.49], [6.13, 1.86, 5.27], [4.74, 5.79, 7.35], [10.11, 4.05, 9.75], [2.75, 6.69, 1.85], [10.33, 8.66, 6.61], [1.69, 4.64, 7.29], [4.1, 5.52, 11.74], [6.63, 10.02, 3.31], [11.43, 2.58, 4.57], [1.83, 10.42, 3.53], [11.8, 7.26, 1.18], [9.13, 1.74, 3.66], [5.99, 5.19, 6.01], [6.0, 4.51, 0.25], [3.78, 3.64, 5.51], [8.93, 3.16, 5.47], [4.3, 10.72, 2.24], [3.55, 5.66, 5.84], [8.01, 0.73, 5.8], [0.36, 10.78, 9.67], [5.85, 1.81, 7.6], [9.07, 7.6, 8.29], [0.81, 5.7, 9.89], [9.42, 4.62, 7.46], [1.68, 3.9, 10.92], [11.46, 3.05, 0.03], [7.88, 9.75, 9.32], [6.35, 3.58, 2.34], [1.34, 8.11, 3.05], [2.03, 0.25, 8.86], [4.95, 0.37, 11.55], [11.24, 8.2, 3.4], [10.19, 9.68, 9.33], [4.03, 9.87, 11.17], [11.28, 9.68, 0.18], [5.67, 11.46, 4.74], [8.08, 5.65, 8.21], [3.7, 5.0, 9.55], [10.78, 9.71, 4.66], [5.15, 3.89, 4.19], [5.11, 3.82, 8.03], [7.15, 1.47, 9.53], [8.76, 2.6, 8.33], [9.64, 2.87, 1.77], [1.97, 10.92, 11.59], [3.73, 0.54, 6.11], [1.97, 6.03, 0.01], [1.23, 9.59, 1.02], [0.53, 8.56, 4.98], [7.81, 11.78, 11.08]], "N": [[4.95, 2.84, 10.46], [0.8, 2.1, 6.87], [1.57, 0.92, 4.51], [2.8, 2.73, 8.63], [7.08, 2.19, 0.27], [11.76, 0.51, 0.16], [11.0, 0.22, 5.6], [2.52, 1.48, 11.16], [8.91, 11.15, 3.72], [4.1, 1.44, 3.73], [3.01, 3.03, 5.73], [4.47, 2.19, 1.23], [10.41, 9.96, 0.66], [9.17, 0.55, 1.32], [9.5, 1.85, 10.76], [11.48, 11.61, 2.85], [9.41, 7.34, 1.89], [0.22, 1.95, 9.63], [7.63, 4.12, 10.19], [6.74, 1.04, 2.81], [2.16, 0.57, 1.85]], "Si": [[4.71, 8.22, 4.47], [1.62, 0.34, 0.23], [6.32, 6.85, 3.45], [8.95, 3.12, 9.7], [10.55, 11.11, 4.26], [8.45, 0.69, 2.89], [9.73, 6.75, 10.77], [3.25, 8.6, 10.94], [10.89, 4.56, 7.61], [4.23, 1.64, 11.48], [4.66, 6.86, 11.53], [9.6, 4.14, 2.51], [2.88, 8.29, 8.69], [11.21, 1.86, 11.1], [8.12, 11.79, 7.04], [9.32, 6.34, 5.22], [0.95, 7.44, 5.83], [0.66, 8.12, 8.07], [8.34, 1.06, 11.78], [1.92, 1.56, 9.53], [1.29, 4.72, 0.18], [3.07, 5.61, 2.91], [9.32, 8.63, 0.47], [9.02, 7.98, 6.86], [3.75, 10.2, 7.68], [10.44, 0.08, 7.27], [6.24, 4.81, 4.59], [11.68, 4.84, 3.32], [7.85, 5.81, 9.66], [11.52, 6.29, 9.2], [7.12, 9.38, 0.39], [6.55, 9.54, 9.99], [4.93, 11.18, 9.4], [1.74, 3.85, 2.32], [0.21, 1.51, 5.35], [11.49, 5.56, 5.53], [8.51, 7.64, 3.47], [1.3, 11.76, 3.16], [11.4, 2.19, 8.05], [8.45, 4.25, 4.57], [2.17, 8.33, 1.83], [9.02, 5.81, 0.95], [5.71, 7.84, 1.41], [6.06, 7.24, 9.76], [5.3, 8.99, 6.51], [7.9, 9.79, 4.05], [4.19, 9.25, 2.45], [5.7, 0.94, 4.19], [6.46, 0.73, 8.43], [3.01, 6.71, 4.95], [4.75, 7.16, 7.88], [6.14, 2.26, 1.72], [4.16, 3.64, 9.16], [1.13, 8.38, 11.75], [10.69, 11.58, 1.26], [6.41, 3.47, 11.18], [11.4, 10.17, 8.6], [11.14, 7.04, 2.49], [3.1, 1.43, 5.12], [7.51, 9.65, 6.33], [3.21, 1.89, 2.33], [2.08, 3.22, 7.13]]}}, "density": {"method": "It's an input.", "g_per_cm3": 2.06}, "pressure": {"method": "The static pressure at that density, in r²SCAN+rVV10 by our DFT code.", "known_error": "It was within 1.5 GPa of VASP's in 19 films. It depends on the quench, and isn't a prediction of a deposited film's stress.", "gpa": 2.8}, "thermal_conductivity": {"method": "Calculated by the harmonic theory of Allen and Feldman, in r²SCAN+rVV10 without spin, by our plane-wave PAW DFT code. That relaxed the cell's atoms again at its volume, to 0.003 eV/Å, and found its force constants by perturbation theory, at 500 eV and the k-point (¼, ¼, ¼). They were interpolated to 4×4×4 wavevectors, with the long-ranged forces of the Born charges. A mode's diffusivity sums its couplings to the others by the heat flux, and we gave that sum's delta function a Gaussian's standard deviation of 1.3 meV, which is four spacings of the lower half of the modes. The modes have Bose–Einstein statistics, and the structure is frozen at every temperature. Anharmonicity, the long free paths of sound waves, any electrons' heat and a film's interfaces are left out.", "known_error": "It failed its check, and can read far too low. For 17 films of silicon nitride, silicon and carbon at room temperature, it gave a median 0.7 of the measured value, and 0.4 to 1.0 for eight in ten. It told them apart no better than one constant does. Hydrogenated silicon came out at a third of the measured value, and a bulk diamond-like carbon at under a tenth. Three carbon films read 0.8 to 1.5 at room temperature, and 0.4 to 0.9 at 100 K.", "at_300_k_w_per_m_k": 0.631, "along_x_y_and_z_at_300_k_w_per_m_k": [0.77, 0.445, 0.678], "by_temperature_w_per_m_k": {"100 K": 0.329, "150 K": 0.446, "200 K": 0.528, "250 K": 0.587, "300 K": 0.631, "400 K": 0.69, "500 K": 0.725, "600 K": 0.748}}, "dielectric_response": {"method": "Perturbation theory in r²SCAN+rVV10 by our DFT code, on a shifted 2×2×2 mesh, with the ions' part from the harmonic modes at Γ. One soft mode can dominate that part in a cell.", "known_error": "These weren't checked against measurements, and defect levels in a quenched cell's gap can inflate them. In 16 cells the electronic constant was a median 7% above that of a method in VASP, and the static one 11%.", "electronic_dielectric_constant": 6.82, "static_dielectric_constant": 9.25, "mean_born_charges_e": {"H": -0.49, "N": -2.74, "Si": 1.36}}, "run_times": ["r²SCAN+rVV10 relaxation, perturbation theory with a field and Allen–Feldman sums in our DFT code (138 atoms): 1,976 s on 16 vCPUs (AMD EPYC)."]}